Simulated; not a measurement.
{"formula": "NaTiO(AsO4)", "space_group": "P2_1/c", "property": "spin–orbit splittings at the band edges", "method": {"name": "r²SCAN with spin–orbit coupling", "program": "dft", "known_error": "In our tests on 11 semiconductors with no atom heavier than tellurium, r²SCAN's split-off energies were typically 5% under the measured ones (in Carrier and Wei, arXiv:cond-mat/0403409), while its gaps are usually too narrow, and its spin splittings have had only one test against measurement (Sakano et al., arXiv:1205.3005)."}, "notes": ["The bands, and so the gap, were made self-consistent with spin–orbit coupling, with no atom moved.", "The crystal has an inversion, which with time reversal keeps every level twofold, so no band's spins are split.", "Coordinates of k are in the reciprocal axes of the conventional cell.", "The remaining notes are on the crystal's structure and ground state.", "In a wide-gap oxide of Ti, V, Nb, Ta, Mo or W, the gap in r²SCAN is typically 0 to 15% below the measured edge of absorption, by our tests."], "values": {"r²SCAN_gap_without_the_coupling_eV": 3.56, "r²SCAN_gap_with_the_coupling_eV": 3.56, "valence_top_at": "near k = (0.5, 0.21, −0.44)", "conduction_bottom_at": "Γ", "valence_spin_splitting_meV": 0, "valence_spin_splitting_coefficient_α_eV_Å": 0, "conduction_spin_splitting_meV": 0, "conduction_spin_splitting_coefficient_α_eV_Å": 0}, "structure": {"cell": {"a": 6.716, "b": 8.779, "c": 7.192, "beta": 114.54}, "sites": [["Na", "4e", 0.2474, 0.075, 0.2367], ["Ti", "4e", 0.2523, 0.7434, 0.9829], ["As", "4e", 0.2495, 0.0678, 0.7486], ["O", "4e", 0.0563, 0.1827, 0.5813], ["O", "4e", 0.1507, 0.5408, 0.3858], ["O", "4e", 0.2502, 0.6856, 0.7511], ["O", "4e", 0.3562, 0.5381, 0.1162], ["O", "4e", 0.4355, 0.1878, 0.913]], "relaxed_in": "r²SCAN", "starting_structure": "a calculated one from the Materials Project"}, "ground_state": {"method": "r²SCAN", "program": "dft", "energy_above_hull_meV_per_atom": 0, "magnetic_order": "none"}, "notes_on_the_results": {"notes": ["Without the coupling, neither edge is a threefold level that lies clear of the other bands, so no split-off energy is given."]}, "run_times": {"this_property": ["r²SCAN+SOC single point with band energies (32 atoms, 24 k-points, with a search for the band edges over many further k-points): 29 s on 16 vCPUs (AMD EPYC)."]}}